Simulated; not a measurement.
{"material": "amorphous Si₅₄La₄₀B₆ oxynitride with 35% N", "nominal_atomic_percent": {"B": 2.39, "La": 15.96, "N": 21.04, "O": 39.07, "Si": 21.54}, "how_its_cells_were_made": "The learned potential PET-MAD-S 1.6 cooled 6 melts of about 101 atoms (starting temperature 3900 to 4500 K) at 110 to 120 K/ps, with its pressure corrected to DFT's, to 45% of their starting temperature, and then to 300 K in a few ps. VASP, in r²SCAN+rVV10 without spin, then relaxed each glass's atoms and volume at 0 K. Springs kept the hot anions from pairing. So fast a quench leaves more disorder than a real glass has, and the composition may really crystallise or unmix.", "caution": "Some of these results are doubtful; see the notes after them.", "cell": "Number 1 of 6. One cell's values scatter about the glass's.", "atoms_in_the_cell": {"B": 3, "La": 16, "N": 21, "O": 39, "Si": 21}, "structure": {"method": "A learned potential's quench, last relaxed in r²SCAN+rVV10 by our DFT code.", "cubic_cell_side_angstrom": 11.231, "positions_angstrom": {"B": [[10.41, 0.98, 1.42], [0.52, 6.58, 0.59], [6.93, 0.86, 1.93]], "La": [[4.81, 7.36, 3.59], [5.69, 3.45, 3.84], [0.92, 10.55, 9.9], [8.5, 9.02, 8.28], [10.22, 1.59, 7.25], [5.32, 4.89, 0.48], [9.35, 5.4, 6.96], [9.33, 8.91, 4.89], [2.38, 5.35, 9.46], [4.25, 8.68, 7.7], [9.02, 1.32, 4.17], [1.59, 1.65, 3.68], [3.81, 10.74, 1.68], [8.78, 8.99, 1.0], [8.83, 3.82, 1.47], [5.89, 0.27, 9.76]], "N": [[7.83, 4.59, 10.68], [2.61, 6.45, 4.18], [8.19, 7.29, 6.09], [1.35, 0.73, 7.69], [7.1, 7.34, 11.21], [6.16, 6.26, 9.19], [10.1, 0.09, 0.45], [10.62, 1.87, 2.37], [10.48, 6.29, 0.25], [6.54, 3.49, 8.59], [8.97, 6.62, 9.07], [5.13, 9.88, 3.82], [8.73, 10.92, 6.33], [4.05, 7.08, 10.48], [3.37, 2.22, 7.59], [6.47, 10.87, 1.53], [4.12, 4.87, 7.75], [8.07, 1.85, 10.44], [7.38, 1.94, 2.54], [1.8, 6.82, 0.58], [3.23, 3.72, 5.09]], "O": [[6.78, 5.29, 6.87], [8.04, 10.49, 3.63], [3.96, 4.71, 2.69], [0.37, 6.71, 8.84], [5.37, 7.51, 6.05], [10.02, 0.27, 9.08], [2.37, 1.67, 1.45], [3.56, 11.08, 5.87], [9.23, 3.44, 8.49], [5.45, 3.0, 6.22], [1.07, 3.58, 8.45], [3.99, 8.28, 1.64], [10.59, 8.44, 7.13], [1.69, 7.15, 6.64], [8.03, 10.4, 10.25], [4.41, 1.34, 11.18], [6.16, 0.56, 5.33], [8.05, 2.83, 6.05], [6.7, 4.52, 2.04], [11.02, 3.05, 5.24], [0.75, 8.45, 4.58], [3.26, 3.76, 11.0], [5.63, 9.07, 9.62], [0.07, 5.82, 5.12], [11.09, 10.98, 4.45], [9.72, 4.53, 3.5], [2.57, 9.46, 11.17], [1.77, 8.93, 8.41], [7.09, 8.36, 2.73], [1.26, 4.21, 3.36], [2.0, 1.68, 10.07], [4.15, 1.17, 3.67], [3.84, 10.9, 8.42], [6.34, 5.77, 4.43], [6.86, 1.15, 7.66], [10.35, 8.67, 10.12], [6.37, 9.92, 7.3], [1.87, 10.42, 2.95], [10.57, 9.15, 2.61]], "Si": [[2.79, 4.81, 3.87], [1.88, 2.21, 8.47], [11.1, 4.37, 4.26], [3.01, 2.18, 0.06], [7.68, 6.16, 10.08], [1.32, 6.97, 5.04], [5.68, 7.58, 10.25], [6.69, 6.57, 5.81], [6.8, 2.7, 7.08], [7.09, 11.15, 6.54], [10.35, 7.04, 9.95], [3.05, 0.54, 7.3], [9.04, 0.48, 10.39], [6.64, 9.9, 3.01], [4.73, 0.04, 4.68], [0.74, 7.93, 7.72], [3.05, 7.94, 0.35], [7.99, 3.31, 9.58], [0.53, 9.77, 3.54], [3.89, 3.56, 6.63], [5.76, 5.0, 8.14]]}}, "density": {"method": "The volume that VASP's r²SCAN+rVV10 gave after the learned potential's quench.", "known_error": "It was 4% from the measured density (root mean square) in 45 oxide glasses and dense films.", "g_per_cm3": 4.41}, "thermal_conductivity": {"method": "Calculated by the harmonic theory of Allen and Feldman, in r²SCAN+rVV10 without spin, by our plane-wave PAW DFT code. That relaxed the cell's atoms again at its volume, to 0.003 eV/Å, and found its force constants by perturbation theory, at 500 eV and Γ. They were interpolated to 4×4×4 wavevectors, with the long-ranged forces of the Born charges. A mode's diffusivity sums its couplings to the others by the heat flux, and we gave that sum's delta function a Gaussian's standard deviation of 1.3 meV, which is four spacings of the lower half of the modes. The modes have Bose–Einstein statistics, and the structure is frozen at every temperature. Anharmonicity, the long free paths of sound waves, any electrons' heat and a film's interfaces are left out.", "known_error": "It usually reads low, and it failed its check on films. For about 55 bulk oxide glasses at room temperature, it gave a median 0.8 of the measured value, and 0.65 to 1.1 for eight in ten. About a quarter of those were measured as diffusivities, which we multiplied by our own heat capacities. For 19 oxide and nitride films the median was 0.8 too, but that range was 0.5 to 1.6, and it predicted the changes between one laboratory's films no better than assuming none. In–Zn and In–Ga–Zn oxides read 0.45 to 0.75, and no oxide of Hf or Zr could be checked. Other temperatures are nearly unchecked, and the cold values can be much lower still, as Si₃N₄'s was at 100 K.", "at_300_k_w_per_m_k": 0.619, "along_x_y_and_z_at_300_k_w_per_m_k": [0.611, 0.634, 0.613], "by_temperature_w_per_m_k": {"100 K": 0.349, "150 K": 0.457, "200 K": 0.53, "250 K": 0.581, "300 K": 0.619, "400 K": 0.67, "500 K": 0.702, "600 K": 0.722}}, "dielectric_response": {"method": "Perturbation theory in r²SCAN+rVV10 by our DFT code, on a shifted 2×2×2 mesh, with the ions' part from the harmonic modes at Γ. One soft mode can dominate that part in a cell.", "known_error": "These weren't themselves checked against measurements. In 356 oxide cells both constants were a median 2% above those of a method in VASP, whose static constant erred by about 25% against measured oxides. That one was 1.6 to 1.8 times too high for five of nine films with much La or Zr, and only 0.4 to 0.6 of the four highest measured constants, those of Nb₂O₅, SrTa₂O₆, LaLuO₃ and a bismuth borate.", "electronic_dielectric_constant": 3.7, "static_dielectric_constant": 15.4, "mean_born_charges_e": {"B": 1.46, "La": 4.03, "N": -2.42, "O": -2.16, "Si": 3.14}}, "notes_on_the_results": {"caution": ["In this cell, as last relaxed in r²SCAN+rVV10 by our DFT code, boron has only two neighbours within 2 Å at 3 of 3 sites. The learned potential's fast quench often leaves such atoms, which a real glass needn't have. In r²SCAN+rVV10, cells with them typically have a harmonic mode at 1,800 to 2,100 cm⁻¹, which cells without them lack."]}, "run_times": ["r²SCAN+rVV10 relaxation, perturbation theory with a field and Allen–Feldman sums in our DFT code (100 atoms): 562 s on 16 vCPUs (AMD EPYC)."]}